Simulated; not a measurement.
{"formula": "Rb2Sc2As2O", "space_group": "I4/mmm", "property": "effective masses", "method": {"name": "r²SCAN+rVV10 without spin–orbit coupling or phonons, as the bare bands' conductivity masses, averaged over each edge's carriers at 300 K", "program": "The DFT code and BoltzTraP2 26.3.1"}, "notes": ["A carrier's mass is the harmonic mean over directions.", "The distance to the next band is the least at one k-point, among the states within 0.1 eV of the edge.", "Values are capped at 50 mₑ. A heavier mass is only rough, and the interpolation's noise can make it far too light.", "Coordinates of k are in the reciprocal axes of the conventional cell."], "caution": "Some of these results are doubtful; see the notes after them.", "values": {"electron_mass_mₑ": 0.32, "electron_masses_by_direction_mₑ": {"in the ab plane": 0.21, "along c": "over 50"}, "electron_density_of_states_mass_mₑ": 0.95, "effective_density_of_conduction_states_at_300_K_per_cm3": 2.3e+19, "conduction_bottom_at": "Γ", "distance_to_the_next_conduction_band_eV": 1.13, "hole_mass_mₑ": 1.3, "hole_masses_by_direction_mₑ": {"in the ab plane": 1.0, "along c": 2.8}, "hole_density_of_states_mass_mₑ": 5.2, "effective_density_of_valence_states_at_300_K_per_cm3": 3e+20, "valence_top_at": "near k = (0.17, 0.16, 0)", "distance_to_the_next_valence_band_eV": 0.3}, "structure": {"cell": {"a": 4.37, "c": 17.619}, "sites": [["Rb", "4e", 0, 0, 0.1818], ["Sc", "4c", 0, 0.5, 0], ["As", "4e", 0, 0, 0.3984], ["O", "2a", 0, 0, 0]], "relaxed_in": "r²SCAN+rVV10", "starting_structure": "a calculated one from the Alexandria database"}, "ground_state": {"method": "r²SCAN+rVV10", "program": "dft", "energy_above_hull_meV_per_atom": 8, "magnetic_order": "none"}, "notes_on_the_results": {"notes": ["Electrons, whose edge lies at Γ: 0.21 mₑ in the ab plane and 1300 along c, with a harmonic mean of 0.32. Their density-of-states mass, with all bands and valleys, is 0.95 mₑ. At the edge's own wavevector, the next band lies 1.30 eV higher. Among the states within 0.1 eV of the edge, that vertical distance falls to about 1.13 eV.", "The gap of these bands, 0.23 eV, is well under HSE06's with spin–orbit coupling, 0.72, so a light band's mass is probably too light.", "The remaining notes are on the crystal's structure and ground state.", "The crystal's strongest bonds, judged by their lengths, formed layers before its relaxation, and now form a three-dimensional network.", "In r²SCAN+rVV10, a gap as narrow as this crystal's is often half the real one, or less."], "on_the_method": {"known_error": "These bands' gap is far from HSE06's, which our tests don't cover, and a light band's mass can then be off by a factor of two or more."}}, "run_times": {"this_property": ["r²SCAN+rVV10 single point with band energies, 2 runs (7 atoms, 147 k-points): 7 s (bands at 2 k-points) and 10 s (bands at 48 k-points) on 4 vCPUs (AMD EPYC).", "r²SCAN+rVV10 single point with band energies, 5 runs (7 atoms, 147 k-points): from 5 s (bands at 227 k-points) to 10 s (bands at 320 k-points) on 16 vCPUs (AMD EPYC), summing to 37 s.", "BoltzTraP2, band interpolation and Boltzmann transport (7 atoms, 4 bands, 681 irreducible k-points): 22 s on 4 vCPUs (Intel Xeon).", "Together these used 12 vCPU-minutes."]}}